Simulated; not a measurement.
{"series": "Core levels after a step on bare Mo(110): MCl₄ dissociates at its bond to Cl", "what_changes": "the central atom M", "about": "These values are gathered from the members' own records, and the series may have further members that aren't given here. A pair of members is compared in the methods that have both. The methods disagree on it if two put it in opposite orders, each by more than any stated margin, and it's otherwise too close to tell if one is within that margin. Signs are counted likewise. A percentage is null where the mean size is within the margin. Agreement between methods doesn't show that they're right.", "quantities": [{"quantity": "Cl 2p3/2 binding energy from the Fermi level, in eV", "methods_and_checks": ["Plane-wave PAW DFT in VASP 6.6.1, as the difference of total energies with and without a core hole, corrected on a surface for the hole's periodic images. Each functional takes the same structure, which r²SCAN+rVV10 in our DFT code relaxed, mostly from a learned potential's proposal. Each element's binding energies are tied to one measured line, so the functionals' agreement on their size shows little, and it's their changes between members that test them. The runs have a frozen core, and on our test molecules r²SCAN's 2p shifts of Al, Si, P and S were on average 6 to 7% larger than all-electron PySCF's, by up to 0.6 eV, and some metals' were off by as large a share or more. A small shift whose initial- and final-state parts nearly cancel can be off by a larger one. A member with unlike atoms of an element gives the sort that its note names. Unless the quantity names an element, that atom can be of another element from one member to the next, as the one that binds comes first. Outside metals each face has its own zero, its vacuum level, so a change of binding energy between faces includes that of their potentials, and spectra wouldn't show it as it stands. Members can differ in their site and coverage, and their own records have the known errors."], "members": [{"member": "Hf", "note": "2p3/2 of Cl, bonded to 3 Mo of the surface; its sort is unchecked against measurements", "r²SCAN": 199.38, "RPBE": 199.42, "PBEsol": 199.46}, {"member": "Si", "note": "2p3/2 of Cl, bonded to 3 Mo of the surface; its own record has a doubt; its sort is unchecked against measurements", "r²SCAN": 199.39, "RPBE": 199.41, "PBEsol": 199.45}, {"member": "Ti", "note": "2p3/2 of Cl, bonded to 3 Mo of the surface; its sort is unchecked against measurements", "r²SCAN": 199.38, "RPBE": 199.41, "PBEsol": 199.44}], "agreement": {"margin": 0.1, "all methods": {"on_each_member's_sign": {"agree": 3, "disagree": 0}, "on_each_pair's_order": {"agree": 0, "disagree": 0, "too_close_to_tell": 3}}, "RPBE against r²SCAN": {"on_each_member's_sign": {"agree": 3, "disagree": 0}, "on_each_pair's_order": {"agree": 0, "disagree": 0, "too_close_to_tell": 3}, "mean_difference": 0.03, "mean_absolute_difference_as_percent_of_the_mean_size": 0.0, "mean_absolute_difference_in_changes_between_members_as_percent_of_their_mean_size": null}, "PBEsol against r²SCAN": {"on_each_member's_sign": {"agree": 3, "disagree": 0}, "on_each_pair's_order": {"agree": 0, "disagree": 0, "too_close_to_tell": 3}, "mean_difference": 0.0667, "mean_absolute_difference_as_percent_of_the_mean_size": 0.0, "mean_absolute_difference_in_changes_between_members_as_percent_of_their_mean_size": null}}}, {"quantity": "shift from the substrate's own line, of a surface atom that the species has changed, in eV", "methods_and_checks": ["Plane-wave PAW DFT in VASP 6.6.1, as the difference of total energies with and without a core hole, corrected on a surface for the hole's periodic images. Each functional takes the same structure, which r²SCAN+rVV10 in our DFT code relaxed, mostly from a learned potential's proposal. Each element's binding energies are tied to one measured line, so the functionals' agreement on their size shows little, and it's their changes between members that test them. The runs have a frozen core, and on our test molecules r²SCAN's 2p shifts of Al, Si, P and S were on average 6 to 7% larger than all-electron PySCF's, by up to 0.6 eV, and some metals' were off by as large a share or more. A small shift whose initial- and final-state parts nearly cancel can be off by a larger one. A member with unlike atoms of an element gives the sort that its note names. Unless the quantity names an element, that atom can be of another element from one member to the next, as the one that binds comes first. Outside metals each face has its own zero, its vacuum level, so a change of binding energy between faces includes that of their potentials, and spectra wouldn't show it as it stands. Members can differ in their site and coverage, and their own records have the known errors."], "members": [{"member": "Hf", "note": "3d5/2 of surface Mo bonded to 10 Mo, and to Cl and Hf of the species; its sort is unchecked against measurements", "r²SCAN": -0.12, "RPBE": -0.13, "PBEsol": -0.12}, {"member": "Si", "note": "3d5/2 of surface Mo bonded to 10 Mo, and to Si of the species; its own record has a doubt; its sort is unchecked against measurements", "r²SCAN": -0.48, "RPBE": -0.46, "PBEsol": -0.47}, {"member": "Ti", "note": "3d5/2 of surface Mo bonded to 10 Mo, and to Cl of the species; its sort is unchecked against measurements", "r²SCAN": -0.15, "RPBE": -0.17, "PBEsol": -0.16}], "agreement": {"margin": 0.1, "all methods": {"on_each_member's_sign": {"agree": 3, "disagree": 0}, "on_each_pair's_order": {"agree": 2, "disagree": 0, "too_close_to_tell": 1}}, "RPBE against r²SCAN": {"on_each_member's_sign": {"agree": 3, "disagree": 0}, "on_each_pair's_order": {"agree": 2, "disagree": 0, "too_close_to_tell": 1}, "mean_difference": -0.00333, "mean_absolute_difference_as_percent_of_the_mean_size": 6.7, "mean_absolute_difference_in_changes_between_members_as_percent_of_their_mean_size": 11.1}, "PBEsol against r²SCAN": {"on_each_member's_sign": {"agree": 3, "disagree": 0}, "on_each_pair's_order": {"agree": 2, "disagree": 0, "too_close_to_tell": 1}, "mean_difference": 0.0, "mean_absolute_difference_as_percent_of_the_mean_size": 2.7, "mean_absolute_difference_in_changes_between_members_as_percent_of_their_mean_size": 5.6}}}]}